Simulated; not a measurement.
{"formula": "Bi2CrO6", "space_group": "Aea2", "property": "spontaneous polarisation and its reversal", "method": {"name": "r²SCAN, by the Berry phase along a path from a relaxed non-polar structure, at 0 K", "program": "The DFT code, with our own scripts for that structure, the path, the branch and the barrier", "known_error": "In our tests on 22 ferroelectric phases, the polarisation at 0 K was typically 28% from the one measured at finite temperature and usually too high, by half or more in all five with barriers under 5 meV per atom. At worst it was 6.6 times the measured one in SrBi₂Ta₂O₉ and 3.5 times in Sn₂P₂S₆, or 1.9 and 2.3 times other published values, which we took up only after seeing those misses. No measurement tests the barrier or the field."}, "notes": ["The polarisation is the change from the reference, a non-polar structure halfway to the reversed crystal, on the one branch that the Berry phase follows over 6 points of a path from there to the crystal, which are interpolated and not relaxed. It is the charge that this route carries, and one that moves other atoms, or turns whole molecules, can give another size or the opposite sign.", "The reference was relaxed with its symmetry held, and is given with its own axes, origin and order of sites.", "Of two far references that were found, DFT was given only the one that a learned potential, PET-OMat, chose after relaxing each itself. No value here is the potential's.", "References were sought only in the crystal's primitive cell. An antipolar order that needs a larger cell wasn't tried, and could lie far lower, even below the crystal.", "Where a cation has a lone pair, as Pb, Bi and Sn can, r²SCAN can greatly overstate the polar distortion, as it did in PbTiO₃ and Sn₂P₂S₆.", "The values leave out spin–orbit coupling.", "The remaining notes are on the crystal's structure and ground state.", "The gap in r²SCAN is typically 20 to 30% too narrow, by our tests."], "caution": "Some of these results are doubtful; see the notes after them.", "values": {"spontaneous_polarisation_μC_per_cm2": 20.3, "switching_barrier_upper_bound_meV_per_atom": 0.2, "polar_well_depth_upper_bound_meV_per_atom": 0.2, "ideal_switching_field_upper_bound_MV_per_cm": null, "its_components_along_the_axes_μC_per_cm2": {"c": -20.3}, "quanta_between_branches_μC_per_cm2": {"c": 36.9}, "shifts_along_the_polarisation_Å": {"Bi": 0.07, "Cr": 0.02, "O1": 0.05, "O2": 0.03, "O3": -0.09}, "reference_band_gap_eV": 1.84, "reference_energy_above_the_crystal_meV_per_atom": 0.2, "reference_structure": {"space_group": "Ccce", "origin_choice": 2, "cell": {"a": 5.707, "b": 15.085, "c": 5.732}, "sites": [["Bi", "8f", 0, 0.5804, 0.25], ["Cr", "4a", 0, 0.25, 0.25], ["O", "8h", 0.25, 0, 0.0125], ["O", "16i", 0.1589, 0.1812, 0.4078]]}}, "structure": {"cell": {"a": 5.766, "b": 15.079, "c": 5.73}, "sites": [["Bi", "8b", 0.0161, 0.1693, 0], ["Cr", "4a", 0, 0, 0.5092], ["O", "8b", 0.1426, 0.0769, 0.6622], ["O", "8b", 0.1708, 0.4399, 0.8475], ["O", "8b", 0.2296, 0.248, 0.2776]], "relaxed_in": "r²SCAN", "starting_structure": "a guess, made by putting other elements into another crystal's structure, and relaxing or resizing it with learned potentials"}, "ground_state": {"method": "r²SCAN", "program": "dft", "energy_above_hull_meV_per_atom": 24, "magnetic_order": "none"}, "notes_on_the_results": {"notes": ["The shifts of the crystal's sites run from the reference to the crystal, and are measured from the mean of the O atoms. The largest shift in any direction is 0.16 Å, of O.", "The energy hardly changes along the path, so the calculation can't tell whether the crystal is polar at all.", "No switching field is given, since the path doesn't rise clearly above the crystal.", "The path has a gap at every point that was calculated.", "The search went on to far references, which take a large shear, or a shift of over 1.2 Å for some atom or 0.56 Å as a root mean square, but any that DFT was given couldn't be relaxed, or changed too far as it relaxed."]}, "run_times": {"this_property": ["r²SCAN relaxation (18 atoms, 36 k-points, 7 steps): 24 s on 4 vCPUs (AMD EPYC).", "r²SCAN relaxation, 4 runs (18 atoms): from 12 s (160 k-points, 2 steps) to 41 s (168 k-points, 16 steps) on 16 vCPUs (AMD EPYC), summing to 92 s.", "r²SCAN single point with band energies (18 atoms, 36 k-points, bands at 64 k-points): 9 s on 16 vCPUs (AMD EPYC).", "r²SCAN single point with band energies, 2 runs (18 atoms, 36 k-points): 13 s (bands at 7 k-points) and 16 s (bands at 35 k-points) on 4 vCPUs (AMD EPYC).", "r²SCAN single point with Berry-phase polarisation, 6 runs (18 atoms, 6×6×6 k-mesh): 36 to 50 s each on 4 vCPUs (AMD EPYC), summing to 4.6 min.", "The learned potential PET-OMat, screening of polarisation-switching paths (18 atoms, 2 paths): 28 s on 4 vCPUs (AMD EPYC).", "r²SCAN single point (18 atoms, 200 k-points): 11 s on 16 vCPUs (AMD EPYC).", "Together these used 54 vCPU-minutes."]}}